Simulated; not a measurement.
{"formula": "Ca2LaAg2Al7", "space_group": "R-3m", "property": "surface energy and work function", "of": {"face": "(0 1 -1 2)", "termination": "AgAl2, with Ca at 0.23 Å beneath it as cut"}, "method": {"name": "r²SCAN on a slab", "program": "dft", "known_error": "In our r²SCAN tests, work functions were 0.2 eV too low on average and up to 0.7 (37 faces of 16 crystals), and five elements' mean surface energies within 21% of measurement; compounds' are untested."}, "notes": ["The surface stress is rough: in our test on one face of a metal, it went from 0.8 to 1.9 N/m with the mesh and the thickness.", "The cut breaks 14.9 Ca–Al (3.25 to 3.32 Å), 7.5 Ag–Al (2.78 Å), 7.5 Al–Al (2.76 Å), 7.5 La–Al (3.58 Å), 3.7 Ag–Ag (3.26 Å), 3.7 Ca–Ca (3.50 Å) and 3.7 La–Ag (3.25 Å) bonds per nm², for the two new faces together.", "The slab is bare and stoichiometric. A learned potential (PET-OMat) chose its cut and starting positions, from which r²SCAN relaxed it. A reconstruction may have been missed, and no other thickness was tried."], "structure": {"cell": {"a": 5.635, "c": 26.812}, "sites": [["Ca", "6c", 0, 0, 0.1428], ["La", "3a", 0, 0, 0], ["Ag", "6c", 0, 0, 0.3358], ["Al", "3b", 0, 0, 0.5], ["Al", "18h", 0.1635, 0.8365, 0.2508]], "relaxed_in": "r²SCAN", "starting_structure": "a calculated one from the Open Quantum Materials Database", "slab": {"atoms": 36, "thickness_A": 13.8, "surface_cell": {"a": 5.64, "b": 9.51, "gamma": 90.0}}}, "values": {"surface_energy_J_per_m2": 1.04, "work_function_eV": 3.66, "tensile_surface_stress_averaged_over_directions_N_per_m": 1.2, "outer_atoms_move_out_from_slab_middle_A": {"Ag": -0.04, "Al": -0.12}}, "ground_state": {"method": "r²SCAN", "program": "dft", "energy_above_hull_meV_per_atom": 7, "magnetic_order": "none"}, "run_times": {"this_property": ["The learned potential PET-OMat, first guess at the structure, which DFT may not use (12 atoms): 13 s on 4 vCPUs (AMD EPYC).", "The learned potential PET-OMat, screening and relaxations of candidate slabs, 3 runs (at most 112 atoms): from 46 s (1 face) to 2.6 min (12 faces) on 16 vCPUs, summing to 4.3 min.", "r²SCAN relaxation in a fixed cell, 5 runs (cell with vacuum): from 20 s (24 atoms, 49 k-points, 4 steps) to 2.9 min (72 atoms, 16 k-points, 5 steps) on 16 vCPUs, summing to 6.1 min.", "r²SCAN single point, 10 runs: from 16 s (12 atoms, 800 k-points) to 70 s (72 atoms, 30 k-points, cell with vacuum) on 16 vCPUs (AMD EPYC), summing to 6.5 min.", "Together these used 4.5 vCPU-hours.", "These runs were for 5 cuts of its faces together."]}}